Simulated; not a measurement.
{"formula": "AgTaS2", "space_group": "P6_3/mmc", "property": "plasma frequency and Fermi velocity", "method": {"name": "r²SCAN", "program": "The DFT code and BoltzTraP2 26.3.1", "known_error": "In our tests on 28 metals, its plasma frequencies missed the measured ones by 13% in the median and were mostly too high, most of all in the magnets Fe and FeSn, at 1.7 and 2.6 times the measured."}, "notes": ["BoltzTraP2 interpolated the bands from 735 irreducible k-points. The sums over the Fermi surface are at 300 K, without spin–orbit coupling. The plasma frequency is Drude's, unscreened. All electrons are taken to have one mean free path λ, which isn't calculated. Correlations that make electrons heavier are left out.", "The remaining notes are on the crystal's structure and ground state.", "r²SCAN puts Cu's and Ag's filled d levels too high, so such a compound's gap is typically 0.6 to 1.1 eV too narrow, and can close."], "structure": {"cell": {"a": 3.325, "c": 15.797}, "sites": [["Ag", "2a", 0, 0, 0], ["Ta", "2c", "1/3", "2/3", 0.25], ["S", "4e", 0, 0, 0.152]], "relaxed_in": "r²SCAN", "starting_structure": "a calculated one, made by putting other elements into a structure from the Materials Project or the Crystallography Open Database and relaxing it with the learned potential PET-OMat"}, "values": {"plasma_frequency_eV": 1.59, "rms_fermi_velocity_1e5_m_per_s": 3.67, "resistivity_times_mean_free_path_1e-16_ohm_m2": 73.6, "lowest_plasma_frequency_eV": 1.44, "highest_plasma_frequency_eV": 1.66, "resistivity_times_mean_free_path_along_best_axis_1e-16_ohm_m2": 63.6, "resistivity_times_mean_free_path_along_worst_axis_1e-16_ohm_m2": 107}, "ground_state": {"method": "r²SCAN", "program": "dft", "energy_above_hull_meV_per_atom": 18, "magnetic_order": "none"}, "notes_on_the_results": {"notes": ["The plasma frequency is 1.66 eV in the ab plane and 1.44 along c, with a root mean square of 1.59. On their own k-mesh, these sums have 0.14 states per eV and atom at the Fermi level.", "The resistivity times λ is 63.6 × 10⁻¹⁶ Ω m² in the ab plane and 107 along c, with a harmonic mean of 73.6."]}, "run_times": {"this_property": ["r²SCAN single point with band energies, 2 runs (8 atoms, 432 k-points): 11 s (bands at 48 k-points) and 17 s (bands at 132 k-points) on 4 vCPUs (AMD EPYC).", "r²SCAN single point with band energies, 5 runs (8 atoms, 432 k-points): from 7 s (bands at 320 k-points) to 13 s (bands at 735 k-points) on 16 vCPUs (AMD EPYC), summing to 50 s.", "BoltzTraP2, band interpolation and Boltzmann transport, 4 runs (8 atoms, 3 bands): from 2 s (132 irreducible k-points) to 6 s (735 irreducible k-points) on 4 vCPUs (AMD EPYC), summing to 15 s.", "Together these used 16 vCPU-minutes."]}}